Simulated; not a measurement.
{"formula": "K5TlBr6", "space_group": "C2/m", "property": "band gap under pressure", "method": {"name": "r²SCAN+rVV10, from cells of slightly less and more volume with the shape and atoms relaxed, at 0 K", "program": "dft", "known_error": "In our tests of r²SCAN on nine mostly stiff crystals without moments, the gap's dE/d ln V was on average 1.0 eV from the measured one and its dE/dP 7 meV per GPa, though a soft crystal's error per GPa can be many times that."}, "notes": ["The slopes leave out spin–orbit coupling, which can change them.", "The remaining notes are on the crystal's structure and ground state.", "Without spin–orbit coupling, the gap in r²SCAN+rVV10 of a halide of Tl or Pb is typically about 10% too narrow.", "With spin–orbit coupling a gap in r²SCAN+rVV10 is usually too narrow, so it needn't be nearer the real one than the gap without."], "caution": "Some of these results are doubtful; see the notes after them.", "values": {"gap_slope_with_pressure_meV_per_GPa": 5.9, "gap_slope_with_log_volume_eV": -0.11, "least_direct_gap_slope_with_log_volume_eV": -0.11, "hydrostatic_bulk_modulus_GPa": 18.4}, "structure": {"cell": {"a": 8.028, "b": 13.898, "c": 8.022, "beta": 109.48}, "sites": [["K", "2a", 0, 0, 0], ["K", "4g", 0, 0.3353, 0], ["K", "4h", 0, 0.1671, 0.5], ["Tl", "2d", 0, 0.5, 0.5], ["Br", "4i", 0.2465, 0, 0.7512], ["Br", "8j", 0.2473, 0.1685, 0.2475]], "relaxed_in": "r²SCAN+rVV10", "starting_structure": "a calculated one from the Alexandria database"}, "ground_state": {"method": "r²SCAN+rVV10", "program": "dft", "energy_above_hull_meV_per_atom": 5, "band_gap_eV": 4.54, "band_gap_with_spin_orbit_eV": 4.19, "magnetic_order": "none"}, "notes_on_the_results": {"notes": ["With 2% less and more volume (steps of 0.02 in ln V), and the shape and atoms relaxed, the pressure changes by +0.38 and −0.35 GPa, which is a bulk modulus of 18.4 GPa. Each 1% of volume changes a by 0.33%, b by 0.34% and c by 0.33%, and the angles too.", "The r²SCAN+rVV10 gap changes by +2 meV when squeezed and by −3 meV when stretched, so dE/d ln V is −0.11 eV and dE/dP is 5.9 meV per GPa.", "The gap stays direct, so the least direct gap has nearly the same slope.", "A slope of under 1 eV in the volume is within the method's error, so even its sign is unsure."]}, "run_times": {"this_property": ["r²SCAN+rVV10 relaxation in a fixed cell, 7 runs (12 atoms, 96 k-points): from 7 s (1 step) to 18 s (2 steps) on 16 vCPUs, summing to 76 s.", "r²SCAN+rVV10 single point with band energies, 3 runs (12 atoms, 3×3×3 k-mesh, bands at 50 k-points): 9 to 11 s each on 16 vCPUs (Intel Xeon), summing to 31 s.", "Together these used 29 vCPU-minutes."]}}